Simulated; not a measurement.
{"formula": "InSbO4", "space_group": "Cmmm", "property": "spin–orbit splittings at the band edges", "method": {"name": "r²SCAN with spin–orbit coupling", "program": "dft", "known_error": "In our tests on 11 semiconductors with no atom heavier than tellurium, r²SCAN's split-off energies were typically 5% under the measured ones (in Carrier and Wei, arXiv:cond-mat/0403409), while its gaps are usually too narrow, and its spin splittings have had only one test against measurement (Sakano et al., arXiv:1205.3005)."}, "notes": ["The bands, and so the gap, were made self-consistent with spin–orbit coupling, with no atom moved.", "The crystal has an inversion, which with time reversal keeps every level twofold, so no band's spins are split.", "The remaining notes are on the crystal's structure and ground state.", "The gap of an oxide of Zn, Cd, In or tetravalent Sn in r²SCAN is often half the real one."], "structure": {"cell": {"a": 6.657, "b": 6.964, "c": 3.187}, "sites": [["In", "2a", 0, 0, 0], ["Sb", "2c", 0.5, 0, 0.5], ["O", "4h", 0.2083, 0, 0.5], ["O", "4i", 0, 0.3173, 0]], "relaxed_in": "r²SCAN", "starting_structure": "a calculated one from the Open Quantum Materials Database"}, "values": {"r²SCAN_gap_without_the_coupling_eV": 1.42, "r²SCAN_gap_with_the_coupling_eV": 1.42, "valence_top_at": "Γ", "conduction_bottom_at": "Γ", "valence_spin_splitting_meV": 0, "valence_spin_splitting_coefficient_α_eV_Å": 0, "conduction_spin_splitting_meV": 0, "conduction_spin_splitting_coefficient_α_eV_Å": 0}, "ground_state": {"method": "r²SCAN", "program": "dft", "energy_above_hull_meV_per_atom": 24, "magnetic_order": "none"}, "notes_on_the_results": {"notes": ["Without the coupling, neither edge is a threefold level that lies clear of the other bands, so no split-off energy is given.", "The remaining notes are on the crystal's structure and ground state.", "The crystal lies 24 meV per atom above another structure of this formula, one from Alexandria in space group P2_1/c."]}, "run_times": {"this_property": ["r²SCAN+SOC single point with band energies (6 atoms, 128 k-points, with a search for the band edges over many further k-points): 6 s on 16 vCPUs (AMD EPYC)."]}}